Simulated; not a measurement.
{"formula": "Y3NiIn3Si2", "space_group": "P-62m", "property": "optical response and colour of a metal", "method": {"name": "r²SCAN", "program": "dft", "known_error": "In our tests on 21 metals, its reflectance near 633 nm missed the measured one by 4 percentage points in the median, but by 19 to 28 in copper, TiN and AuAl₂, and in an earlier test by 38 in VN."}, "notes": ["The spectrum is that of independent particles, without local fields or spin–orbit coupling. The free electrons' damping isn't calculated, but taken as 0.1 eV. The transitions between bands are smeared by 0.1 eV, and their lifetimes, which would smooth peaks and dips, are left out.", "A reflectance is a flat surface's at normal incidence, and the colour is that of its mirror reflection in daylight. They and ε are means over polarisations. The film is free-standing and has that mean ε, and the sunlight is AM1.5G. The sphere is far smaller than the wavelength, and a value for a range is a mean over photon energy. The dip is the lowest clear local minimum from 390 to 750 nm, and its place is only rough.", "The lowest plasmon is taken as the first energy at which ε₁ rises through zero with an ε₂ under 2, or under 5 if that zero is sharp. The strongest peak of energy loss can lie far higher. Over 8 eV ε₁ often grazes zero, so the plasmon can be many eV wide, and another zero could have counted. Its energy hasn't been tested against measurement."], "values": {"unscreened_plasma_energy_of_free_electrons_eV": 3.27, "least_unscreened_plasma_energy_over_polarisations_eV": 2.87, "polarisation_of_plasmon_and_onset": "across c", "lowest_plasmon_eV": 13.82, "interband_onset_eV": null, "reflectance_percent": {"450 nm": 51, "550 nm": 50, "633 nm": 47, "650 nm": 47}, "permittivity_at_633_nm": {"ε1": 9.8, "ε2": 19}, "dip_in_reflectance": {"wavelength_nm": 650, "reflectance_percent": 47}, "interband_ε2": {"0.5 eV": 20, "0.75 eV": 10, "1 eV": 18, "1.25 eV": 24, "1.5 eV": 27, "2 eV": 19, "3 eV": 20, "5 eV": 7.2}, "colour_CIELAB": {"L*": 76, "a*": -2, "b*": -2, "C*": 3}, "sunlight_absorbed_by_an_opaque_piece_percent": 48, "daylight_through_a_10_nm_film_percent": 20, "width_of_hyperbolic_range_eV": 0.0, "absorption_of_a_small_sphere_in_water_um2_per_um3": {"400 to 700 nm": 11, "700 to 1350 nm": 4.5}, "mean_interband_ε2_from_800_to_2500_nm": 19}, "structure": {"cell": {"a": 7.196, "c": 4.224}, "sites": [["Y", "3f", 0.4046, 0, 0], ["Ni", "1a", 0, 0, 0], ["In", "3g", 0.7577, 0, 0.5], ["Si", "2d", "1/3", "2/3", 0.5]], "relaxed_in": "r²SCAN", "starting_structure": "a calculated one from the Alexandria database"}, "ground_state": {"method": "r²SCAN", "program": "dft", "energy_above_hull_meV_per_atom": 96, "magnetic_order": "none"}, "notes_on_the_results": {"notes": ["The free electrons' plasma energy is 3.27 eV (3.5 across c and 2.9 along c). The plasmon is given for light polarised across c, where the crystal conducts best. That polarisation's ε₁ first rises through zero at 0.78 eV, but with an ε₂ of 14 that is too damped to count as a plasmon. The lowest zero that is sharp, or has little loss, is the plasmon at 13.82 eV.", "Up to 8 eV, the mean ε₂ of the transitions between bands has local peaks of 27 at 1.4 eV and 22 at 2.4 eV. For light polarised across c, the ε₂ of the transitions between bands is already over 1 at 0.3 eV, the lowest energy that is looked at, so no onset is given. A clear window, in which it stays under 1 just above the plasmon, is looked for only where the plasmon lies under 5 eV.", "At 633 nm, depending on the polarisation, it reflects 50% across c and 41% along c, a contrast of 9 points.", "The absorption of a small sphere of it in water has no strong, clear peak between 0.5 and 5 eV, but rises to 68 μm² per μm³ by 5 eV. The sphere's plasmon needs ε₁ near −3.5 and a small ε₂.", "From 3.04 eV to 3.64 eV, ε₁ is negative for one polarisation and positive for another, and that is the widest of several such stretches. But to count as hyperbolic it has to be larger in size than ε₂ in both, and no such range is 0.05 eV wide. Within that stretch it comes nearest at 3.42 eV, where ε is −3.8 + 21i across c and 3.5 + 19i along c."]}, "run_times": {"this_property": ["r²SCAN single point with independent-particle optics (9 atoms, 360 k-points, 126 bands, k·p interpolation between the k-points): 97 s on 4 vCPUs (AMD EPYC)."]}}